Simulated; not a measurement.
{"formula": "AuZn6Ga", "space_group": "P-1", "property": "Mössbauer parameters", "of": {"nucleus": "197Au"}, "method": {"name": "r²SCAN", "program": "dft", "known_error": "Those of linear gold(I) were 11 to 38% too small, and those of square-planar gold(III) up to 1.9 mm/s off, most of all where the measured one is near zero."}, "notes": ["Spin–orbit coupling is left out, which can move the gradients at and beside Au. In our tests it moved some heavy elements' by next to nothing, and Bi's in Bi₂Se₃ by over half.", "The line was fitted to shifts from −1.47 to +2.45 mm/s, so one outside that range may be further off."], "values": {"sites": {"Au": {"isomer_shift_mm_per_s": null, "quadrupole_splitting_mm_per_s": 2.77, "Vzz_1e21_V_per_m2": 26.1, "asymmetry": 0.09, "Vzz_axis": "at 87° to its shortest bond (to Zn)"}}}, "structure": {"cell": {"a": 4.504, "b": 5.588, "c": 6.01, "alpha": 110.93, "beta": 105.12, "gamma": 104.08}, "sites": [["Au", "1a", 0, 0, 0], ["Zn", "2i", 0.1377, 0.6708, 0.2493], ["Zn", "2i", 0.2605, 0.2919, 0.5037], ["Zn", "2i", 0.373, 0.8792, 0.7415], ["Ga", "1e", 0.5, 0.5, 0]], "relaxed_in": "r²SCAN", "starting_structure": "a calculated one from the Alexandria database"}, "ground_state": {"method": "r²SCAN", "program": "dft", "energy_above_hull_meV_per_atom": 59, "magnetic_order": "none"}, "notes_on_the_results": {"notes": ["The parameters are for atoms at rest. Velocities are for the γ ray of 77.3 keV. The splitting has the sign of eQVzz, for the ground level's tabulated quadrupole moment Q of +547 mb (Stone, IAEA, INDC(NDS)-0833, 2021).", "At Au the isomer shift comes out as +3.31 mm/s.", "By Löwdin's projections in the DFT code, Au's d orbitals hold 9.75 electrons, and dxy + dx²−y² − (dxz + dyz)/2 − dz² is −0.04, with z along the axis of Vzz. These counts move charge from anions to cations, so they compare only between sites with like neighbours, and to about 0.03 electron. A positive imbalance makes Vzz more positive, but uneven p orbitals, which aren't counted, often outweigh it.", "The isomer shift is against a source in Pt, from the density at the nucleus by a straight line that is fitted to the measured shifts of 12 sites. It misses those by nearly a fifth of their range, so the shift isn't given as a value."]}, "run_times": {"this_property": ["r²SCAN single point with electric field gradients (8 atoms, 3,276 k-points): 38 s on 16 vCPUs (Intel Xeon).", "r²SCAN single point with electric field gradients on a coarser k-mesh as a check (8 atoms, 1,540 k-points): 78 s on 16 vCPUs (Intel Xeon).", "r²SCAN single point (8 atoms, 792 k-points): 24 s on 16 vCPUs (AMD EPYC).", "Together these used 37 vCPU-minutes."]}}